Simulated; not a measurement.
{"formula": "TiIrO4", "space_group": "Pc", "property": "Bader charges", "method": {"name": "r²SCAN, with Bader's analysis of the density", "program": "our DFT code", "known_error": "In our tests on over 100 crystals, our DFT code's and VASP's mean charges of an element differed by 0.01 e in the median, and by about 0.3 e at most, in perchlorates, where our DFT code's match a calculation with all the electrons."}, "notes": ["Sites are numbered by element in the order of the structure's list, and are given only where an element's atoms differ by 0.05 e or more.", "A Bader charge is not an oxidation state: in a salt it's usually smaller, and in an alloy it also counts how the atoms share the space.", "Our own script averages the atoms' charges, and gives any maximum of the density on a bond between two like atoms of a non-metal or metalloid to those atoms.", "The values leave out spin–orbit coupling.", "The remaining notes are on the crystal's structure and ground state.", "The magnetic orders were compared without spin–orbit coupling, which is strong on Ir, and can change which is lowest.", "r²SCAN can choose the wrong magnetic order, or give one to a crystal that really has none."], "caution": "The crystal's structure or ground state is in some doubt; see the notes after the results.", "values": {"mean_charges_e": {"Ti": 2.35, "Ir": 1.85, "O": -1.05}, "charges_of_unlike_sites_e": {"O1": -1.02, "O2": -1.09, "O3": -1.01, "O4": -1.09, "O5": -0.99, "O6": -1.1, "O7": -0.99, "O8": -1.1}, "mean_basin_volumes_Å3": {"Ti": 6.9, "Ir": 12.1, "O": 11.2}}, "structure": {"cell": {"a": 5.492, "b": 9.224, "c": 5.503, "beta": 114.04}, "sites": [["Ti", "2a", 0, 0.1213, 0], ["Ti", "2a", 0.4773, 0.3708, 0.9505], ["Ir", "2a", 0.4986, 0.1271, 0.4768], ["Ir", "2a", 0.9937, 0.3777, 0.489], ["O", "2a", 0.1372, 0.2279, 0.3287], ["O", "2a", 0.1508, 0.2734, 0.8436], ["O", "2a", 0.3421, 0.0236, 0.1188], ["O", "2a", 0.3526, 0.4781, 0.635], ["O", "2a", 0.6418, 0.2778, 0.3243], ["O", "2a", 0.6551, 0.2225, 0.8342], ["O", "2a", 0.8366, 0.4731, 0.1329], ["O", "2a", 0.8519, 0.0282, 0.6423]], "relaxed_in": "r²SCAN", "starting_structure": "a calculated one from the Alexandria database"}, "ground_state": {"method": "r²SCAN", "program": "our DFT code", "energy_above_hull_meV_per_atom": 67, "magnetic_order": "antiferromagnetic"}, "notes_on_the_results": {"notes": ["The remaining notes are on the crystal's structure and ground state.", "The crystal's relaxation began in space group I4_1md with 12 atoms in the primitive cell, and didn't keep that symmetry.", "Against the structure on which the magnetic orders were first compared, the lowest one's relaxation shifts atoms by up to 0.14 Å.", "Without a U, the gap in r²SCAN of a compound with moments on an open d shell can be several times too narrow."]}, "run_times": {"this_property": ["Our DFT code, r²SCAN single point with Bader charges (48 atoms, 192 k-points, spin-polarised): 18 min on 16 vCPUs (AMD EPYC)."]}}